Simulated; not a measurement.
{"formula": "Ba4Mg(CN2)4F2", "space_group": "P2_1/c", "property": "barrier to an ion's migration", "of": {"ion": "F", "charge": -1, "mechanism": "vacancy", "path": "the easiest"}, "method": {"name": "HSE06 in a supercell, on paths from nudged elastic bands in the learned potential PET-MAD", "program": "The DFT code, with UPET 0.3.1 and ASE 3.30 for the paths", "known_error": "In our tests on 21 barriers of charged defects in insulators, nearly all of them vacancies, HSE06 missed the measured one by 0.16 eV on average and was too low in 17, where r²SCAN missed by 0.13 eV."}, "notes": ["The barrier is the least energy, above the lowest form of one isolated vacancy, at which the hops that were found join into an endless path. The energy to make the vacancy, its binding to other defects, and zero-point motion are left out.", "The potential's own figures and the size corrections come from structures that the learned potential PET-MAD relaxed and DFT didn't. The potential was trained on r²SCAN, and has no notion of charge.", "Each energy has its own size correction, for the strain between the defect and its periodic copies, which the potential finds in a cell of 304 atoms.", "HSE06 samples the supercell's whole zone with one special k-point.", "The limiting hop is that of DFT's path, and needn't be the one that sets the potential's own barrier.", "The search follows a limited number of forms and hops, and can miss a lower path.", "Fixed settings of the search for hops, unless a run says otherwise: BFGS relaxes the defect's forms to 0.015 eV/Å or for 150 steps, whichever comes first. Each hop is first relaxed halfway along, in up to 5 of the roomiest ways past the atoms in between. Only hops that may bear on a barrier, and a few more, get a band, by one of those ways. Another way gets one only if its middle lies below that band's top, so a lower way can be missed. A band starts with 5 to 9 images between its ends, and has springs of 1 eV/Å² and the improved tangent. FIRE moves it to 0.3 eV/Å or for 25 steps, and then, with its top image climbing and looser limits for the others, to 0.04 eV/Å or for 80 steps. A band that passes a resting place is split there. A top image that hasn't settled is then moved on its own, by BFGS. A hop is given up if its ends relax to other places, if over 0.12 eV/Å is left on its top image, or if an atom jumps over 2.2 Å between images. In a larger cell BFGS relaxes each form and saddle to 0.01 eV/Å or for 110 steps, with a saddle kept from moving along its unstable mode, or along its band if none is found. It counts as lost there if its fastest atom's distance to one of its 4 nearest neighbours changes by over 0.3 Å. Any band still running 120 minutes into the search is stopped, and so is any relaxation at 180 minutes.", "Fixed settings of the denser bands in PET-MAD: up to 12 hops that still have no saddle, and may decide the easiest path or the barrier that was asked for, get such bands from two starts, and keep the lower. Those have 7 to 35 images between their ends, whatever number the run has set, and springs of 5 eV/Å². FIRE moves them whole for up to 250 steps, and only then do their top images climb, by BFGS. They are given up 220 minutes into the search, and in this potential the search's other two limits on time are 180 minutes longer than usual.", "Fixed settings of DFT's correction of a hop: it takes up to 10 quasi-Newton steps, which start from the potential's force constants and move no atom over 0.2 Å. They end once the next is predicted to change the energy by under 0.02 eV, or 0.06 after the last that is allowed, and that change is added. A saddle whose first forces reach 0.15 eV/Å (rms) is also tested by a step off it, if any step is left. HSE06 takes its own such steps after the semilocal functional's, from that one's geometry and force constants wherever it has settled the cell.", "The remaining notes are on the crystal's structure and ground state.", "The gap in r²SCAN is typically 20 to 30% too narrow, by our tests."], "values": {"barrier_eV": 1.77, "path_crosses_the_crystal": "in the bc plane", "hops_calculated_in_DFT": [{"between": "two F sites", "length_Å": 4.69, "direction": "along ⟨012⟩", "saddle_above_the_lowest_form_eV": 1.77}, {"between": "two F sites", "length_Å": 5.92, "direction": "along ⟨122⟩", "saddle_above_the_lowest_form_eV": 1.84}], "neighbours_of_the_moving_ion": {"at_the_limiting_saddle": "2 Ba at 2.44 to 2.56 Å and 2 C at 2.65 to 2.76 Å", "nearest_other_atom_there": "N at 2.94 Å", "nearest_Ba_there_had_they_not_moved": "2.26 to 2.41 Å", "nearest_Ba_when_it_is_on_its_lattice_site": "4 at 2.57 to 2.73 Å"}, "size_correction_in_the_barrier_eV": -0.09, "by_the_learned_potential_alone": {"barrier_eV": 1.71, "energies_along_the_limiting_hop_without_size_correction_eV": [0.01, 0.45, 1.26, 1.46, 1.52, 1.57, 1.8, 1.37, 0.94, 0.42, 0.01], "limiting_hop_bows_by_Å": 1.5}}, "structure": {"cell": {"a": 8.393, "b": 8.571, "c": 8.431, "beta": 109.19}, "sites": [["Ba", "4e", 0.2571, 0.1731, 0.7578], ["Ba", "4e", 0.2884, 0.6673, 0.9124], ["Mg", "2a", 0, 0, 0], ["C", "4e", 0.0068, 0.6439, 0.1446], ["C", "4e", 0.4242, 0.0552, 0.1597], ["N", "4e", 0.0014, 0.0427, 0.2555], ["N", "4e", 0.0136, 0.7481, 0.0473], ["N", "4e", 0.2821, 0.0024, 0.0897], ["N", "4e", 0.4362, 0.6122, 0.2674], ["F", "4e", 0.3707, 0.1298, 0.4981]], "relaxed_in": "r²SCAN", "starting_structure": "a calculated one from the Materials Project"}, "ground_state": {"method": "r²SCAN", "program": "dft", "energy_above_hull_meV_per_atom": 0, "magnetic_order": "none"}, "notes_on_the_results": {"notes": ["The supercell has 76 atoms and repeats every 9.7 Å, with the crystal's lattice held. The vacancy is made by removing F⁻, against a uniform background charge, so no polaron goes with it. The lattice is r²SCAN's, and HSE06's own could give another barrier. The potential has no notion of charge, so its own energies may be those of another charge.", "The path that was followed crosses the crystal along c. With other hops, which only the potential followed here and puts no higher than the limiting one, a path crosses the crystal in the bc plane.", "For comparison, r²SCAN by the DFT code puts the limiting saddle 1.95 eV above the same form of the vacancy, with the same correction for the cell's size, where HSE06 has 1.77. r²SCAN's forces were already small for the vacancy, which it left as the potential had relaxed it.", "On the vacancy as the potential had relaxed it, HSE06 found forces of 0.32 eV/Å (rms), and took 1 step, which moved atoms by up to 0.08 Å. On the saddle as r²SCAN had relaxed it, HSE06 found forces of 0.31 eV/Å (rms), and took 1 step, which moved atoms by up to 0.05 Å.", "Of 5 candidate hops, the potential has a finished band for each. With no correction for the cell's size, it has the limiting hop's top at 1.80 eV. The lowest hops that this calculation left to the potential are one of 3.10 Å along ⟨110⟩, with its top at 0.73 eV; one of 6.70 Å, at 2.46 eV; one of 6.62 Å, at 3.10 eV.", "HSE06's barrier was sought only for the easiest path. In the semilocal functional, the easiest path takes 1.95 eV, and joining hops into one network in all three directions takes 3.27 eV without a size correction, by a calculation that rests partly on structures which only the potential relaxed. The search tries no hop longer than 7.2 Å, and the 3.27 eV hop is nearly that long, so it may have missed a lower path.", "In the supercell the potential has 1.80 eV for the saddle that limits its own easiest path, and on the same structures, with no atom moved, a second potential, PET-OMat, has 2.05 eV."]}, "run_times": {"this_property": ["HSE06 single point, 9 runs: from 26 s (38 atoms, 6 k-points) to 52 s (75 atoms, 1 k-point, charged cell) on 16 vCPUs, summing to 6.5 min.", "r²SCAN single point, 7 runs: from 15 s (38 atoms, 6 k-points) to 23 s (75 atoms, 1 k-point, charged cell) on 4 vCPUs (AMD EPYC), summing to 2.2 min.", "The learned potential PET-MAD, relaxations and nudged elastic bands for a vacancy's hops, then single points of the smaller cell in PET-OMat (75 atoms, at least 5 paths, minima and saddles relaxed again with 303 atoms): 1.7 h on 16 vCPUs (AMD EPYC).", "The learned potential PET-MAD, finite-difference Hessian to precondition DFT's steps, 3 runs (75 atoms): 51 to 65 s each on 4 vCPUs (Intel Xeon), summing to 2.8 min.", "Together these used 29 vCPU-hours."]}}